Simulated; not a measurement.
{"material": "Sm on AlGaN₂(10-10)", "family": "contacts to nitride semiconductors", "design": {"semiconductor": "AlGaN2", "face": "(10-10)", "contact": "Sm"}, "name": "Sm on AlGaN₂(10-10)", "semiconductor": "AlGaN2", "semiconductor_face": "(10-10)", "contact": "Sm", "contact_structure": "double hcp", "contact_space_group": "P6_3/mmc", "spin": "none, so any magnetic order is left out", "terminating_element": null, "segregated_element": null, "method": "Periodic cells of alternating semiconductor and contact, each with two interfaces and its own orientation of the contact, which takes the strain. The learned potential PET-MAD chose each cell's endings and arrangement. Our DFT code then relaxed all but the semiconductor's middle in r²SCAN (PAW, 480 eV). A barrier joins r²SCAN's Fermi level to the bulk's HSE06 band edges through the electrostatic potential in that middle, with spin–orbit coupling in the valence edge. It is the named face's, and the interface energy is the mean of that face's and the opposite one's. The interface energy is against the bulk semiconductor and the strained contact, whose strain energy is the learned potential's, at the chemical potentials given, which are in the middle of any range that is left free, and against the pure element for any added atoms. That with no reservoir has each cell at the potentials that favour it least, of those that the two crystals allow with the difference between the two mixed elements held as given. A relaxation has settled once its forces are under 0.12 eV/Å and the next step promises under 0.03 eV, or once they are under 0.35 eV/Å and two steps have gained under 0.03 eV.", "check_against_measurements": {"summary": "This method failed its comparison with measurements on such contacts. Against published electron barriers of 13 contacts on GaN and AlN, it was 1.16 eV off (root mean square), though studies of n-type and p-type layers differ by more than that among themselves. Within one study, the difference between two contacts was 1.00 eV off, which is worse than the 0.42 eV of predicting none. AlGaN₂, BN, most compounds and interface energies are unchecked. That comparison came before the search was made to favour stoichiometric faces, and a rerun of most of its cases was still worse than predicting none. The calculated gaps of GaN and AlN are 3.15 and 5.61 eV, against a measured 3.43 (Liu et al., MRS Proceedings) and 6.02 (Physical Review B 82, 075208, 2010). So these values are this method's, and aren't known to be a real contact's.", "properties": {}}, "known_limit": "Where our DFT code holds a lanthanide's 4f shell in the core, it uses pslibrary's PAW files with an added f projector. That projector was set by agreement with VASP, so a repeat in VASP isn't wholly independent.", "notes": ["this face is nonpolar, but the ordered crystal's two sides differ, so the barrier is one side's, and is rough, as the potential's slope in the semiconductor's middle is followed in a straight line to the face", "the 4f electrons of Sm are held in the core, as for a trivalent atom", "every interface is clean and at 0 K; the search lets the outer 3 to 4 Å of each crystal mix, which for a reactive metal can take up most or all of the contact, as that may be only 11 Å thick", "the search is short and can miss the lowest arrangement, and the barriers have no image lowering or band bending", "the k-mesh is shifted to leave out the zone's centre, so states at a band's very edge aren't sampled; a negative barrier means that the Fermi level lies in the band, and its size is rough", "VASP supplied the band edges' small steps from the k-mesh to the true extrema, and the spin–orbit shift", "the learned potential was given Y in place of Sm", "the two mixed elements' chemical potentials differ as the energies of formation of AlN and GaN do, or as nearly as the contact allows", "in choosing the cells, any more or less N than a stoichiometric face has was priced at whichever end of the semiconductor's range of chemical potentials favours it least", "AlGaN₂ is an ordered crystal, which stands for the alloy with equal parts"], "caution": "Some of these results are doubtful; see the notes after them.", "electron_barrier_eV": 1.55, "hole_barrier_eV": 2.64, "hse06_band_gap_eV": 4.18, "interface_energy_J_per_m2": -1.75, "interface_energy_with_no_reservoir_J_per_m2": -1.58, "values_are": "means over the cells", "cells_without_a_result": 0, "barrier_standard_error_eV": 0.27, "barrier_standard_error_is": "from the 0.27 eV by which such a contact's cells usually scatter", "chemical_potentials_against_the_elements_eV": {"Al": -2.6, "Ga": -0.65, "N": -0.65, "Sm": 0.0}, "cells": [{"contact_face": "(0001)", "contact_strains_percent": [-0.5, -7.0], "area_angstrom2": 32.1, "formula": "Al18Ga19N38Sm20", "electron_barrier_eV": 1.55, "hole_barrier_eV": 2.64, "interface_energy_J_per_m2": -1.75, "rough_electron_barrier_at_the_opposite_face_eV": 1.15, "k_mesh": [6, 6, 1], "largest_force_eV_per_angstrom": 0.11, "relaxation_settled": true, "thickest_mixed_layer_angstrom": 3.0, "contact_atoms": 20, "contact_atoms_over_3.6_angstrom_from_the_semiconductors": 6, "structure_from_the_learned_potential": {"lattice_angstrom": [[3.145, 5.098, 0.0], [-3.145, 5.098, 0.0], [1.332, 0.332, 44.217]], "species": ["Sm", "Sm", "Sm", "Ga", "Ga", "Sm", "Sm", "Sm", "N", "N", "Sm", "N", "N", "Al", "Al", "N", "N", "Ga", "Ga", "Al", "N", "Al", "N", "N", "N", "Ga", "Ga", "Al", "N", "Al", "N", "Ga", "N", "Ga", "N", "Al", "N", "Al", "N", "Ga", "N", "Ga", "N", "Al", "N", "Al", "N", "Ga", "N", "Ga", "N", "Al", "N", "Al", "N", "Ga", "N", "Ga", "N", "Al", "N", "Al", "N", "Ga", "N", "Ga", "N", "N", "Al", "Al", "N", "Ga", "Ga", "N", "N", "N", "N", "Al", "Al", "N", "N", "Sm", "Sm", "Sm", "Sm", "Ga", "Sm", "Sm", "Sm", "Sm", "Sm", "Sm", "Sm", "Sm", "Sm"], "cartesian_positions_angstrom": [[-1.71, 4.134, -18.794], [1.448, 2.612, -18.562], [1.498, 6.0, -18.198], [-0.316, 2.918, -16.093], [0.195, 8.026, -16.072], [-1.585, 5.653, -15.965], [1.572, 5.307, -14.638], [-1.572, 3.632, -13.308], [0.129, 0.329, -13.229], [-0.121, 5.415, -13.22], [-1.56, 7.138, -13.095], [-0.015, 8.237, -11.463], [0.012, 3.136, -11.46], [-0.055, 10.154, -11.357], [0.058, 5.05, -11.351], [-1.572, 5.664, -10.498], [1.574, 5.639, -10.438], [1.572, 7.6, -10.459], [-1.574, 7.65, -10.353], [-1.572, 5.089, -8.632], [-1.573, 3.195, -8.664], [1.574, 5.101, -8.595], [1.573, 3.213, -8.599], [-0.006, 5.673, -7.731], [0.007, 0.576, -7.731], [-0.012, 2.538, -7.703], [0.011, 7.635, -7.702], [-0.002, 5.105, -5.889], [-0.003, 3.213, -5.913], [0.003, 0.008, -5.889], [0.002, 8.31, -5.913], [-1.573, 2.55, -4.994], [1.573, 5.681, -4.994], [1.573, 2.55, -4.994], [-1.573, 5.681, -4.994], [1.573, 5.109, -3.178], [1.573, 3.217, -3.178], [-1.573, 5.109, -3.178], [-1.573, 3.217, -3.178], [0.0, 2.55, -2.27], [0.0, 0.584, -2.27], [0.0, 7.647, -2.27], [0.0, 5.681, -2.27], [0.0, 0.012, -0.454], [0.0, 8.314, -0.454], [0.0, 5.109, -0.454], [0.0, 3.217, -0.454], [1.573, 2.55, 0.454], [-1.573, 5.681, 0.454], [-1.573, 2.55, 0.454], [1.573, 5.681, 0.454], [-1.573, 5.109, 2.27], [-1.573, 3.217, 2.27], [1.573, 5.109, 2.27], [1.573, 3.217, 2.27], [0.0, 7.647, 3.178], [0.0, 5.681, 3.178], [0.0, 2.55, 3.178], [0.0, 0.584, 3.178], [0.0, 5.109, 4.994], [0.0, 3.217, 4.994], [0.0, 0.012, 4.994], [0.0, 8.314, 4.994], [-1.573, 2.549, 5.88], [1.572, 5.682, 5.922], [1.573, 2.551, 5.884], [-1.573, 5.684, 5.921], [-1.573, 3.213, 7.693], [1.574, 5.103, 7.731], [-1.571, 5.104, 7.731], [1.572, 3.211, 7.703], [-0.007, 2.551, 8.587], [0.006, 7.648, 8.586], [0.001, 0.59, 8.679], [-0.0, 5.688, 8.679], [-0.036, 3.233, 10.368], [0.03, 8.33, 10.367], [-0.005, 10.182, 10.474], [0.012, 5.085, 10.475], [-1.572, 5.408, 11.618], [1.574, 5.459, 11.621], [1.568, 2.636, 11.625], [-1.578, 2.744, 11.764], [3.082, 5.316, 13.646], [-0.046, 5.312, 13.65], [1.515, 2.813, 14.523], [-1.648, 2.794, 15.848], [-1.634, 6.152, 16.881], [1.494, 4.568, 16.9], [-0.322, 4.594, 19.879], [-0.237, 7.982, 19.652], [-0.346, 1.212, 19.78], [0.834, 2.828, 22.693], [0.866, 6.32, 22.768], [-2.406, 4.594, 22.703]]}, "structure_relaxed_in_r2scan": {"lattice_angstrom": [[3.145, 5.098, 0.0], [-3.145, 5.098, 0.0], [1.259, 0.36, 44.688]], "species": ["Sm", "Sm", "Sm", "Ga", "Ga", "Sm", "Sm", "Sm", "N", "N", "Sm", "N", "N", "Al", "Al", "N", "N", "Ga", "Ga", "Al", "N", "Al", "N", "N", "N", "Ga", "Ga", "Al", "N", "Al", "N", "Ga", "N", "Ga", "N", "Al", "N", "Al", "N", "Ga", "N", "Ga", "N", "Al", "N", "Al", "N", "Ga", "N", "Ga", "N", "Al", "N", "Al", "N", "Ga", "N", "Ga", "N", "Al", "N", "Al", "N", "Ga", "N", "Ga", "N", "N", "Al", "Al", "N", "Ga", "Ga", "N", "N", "N", "N", "Al", "Al", "N", "N", "Sm", "Sm", "Sm", "Sm", "Ga", "Sm", "Sm", "Sm", "Sm", "Sm", "Sm", "Sm", "Sm", "Sm"], "cartesian_positions_angstrom": [[-1.7, 4.223, -19.092], [1.489, 2.736, -18.796], [1.605, 6.102, -18.441], [-0.306, 2.977, -16.217], [0.241, 8.106, -16.224], [-1.574, 5.773, -16.336], [1.565, 5.325, -14.798], [-1.581, 3.656, -13.431], [0.069, 0.358, -13.222], [-0.089, 5.459, -13.22], [-1.582, 7.197, -13.251], [-0.006, 8.275, -11.416], [0.01, 3.175, -11.42], [-0.056, 10.182, -11.369], [0.051, 5.084, -11.371], [-1.574, 5.687, -10.486], [1.571, 5.668, -10.43], [1.574, 7.626, -10.475], [-1.572, 7.666, -10.39], [-1.574, 5.104, -8.653], [-1.572, 3.208, -8.646], [1.572, 5.111, -8.616], [1.573, 3.22, -8.598], [-0.006, 5.683, -7.724], [0.005, 0.585, -7.724], [-0.01, 2.547, -7.716], [0.009, 7.645, -7.716], [-0.003, 5.108, -5.903], [-0.002, 3.213, -5.902], [0.002, 0.01, -5.904], [0.002, 8.31, -5.902], [-1.573, 2.55, -4.994], [1.573, 5.681, -4.994], [1.573, 2.55, -4.994], [-1.573, 5.681, -4.994], [1.573, 5.109, -3.178], [1.573, 3.217, -3.178], [-1.573, 5.109, -3.178], [-1.573, 3.217, -3.178], [0.0, 2.55, -2.27], [0.0, 0.584, -2.27], [0.0, 7.647, -2.27], [0.0, 5.681, -2.27], [0.0, 0.012, -0.454], [0.0, 8.314, -0.454], [0.0, 5.109, -0.454], [0.0, 3.217, -0.454], [1.573, 2.55, 0.454], [-1.573, 5.681, 0.454], [-1.573, 2.55, 0.454], [1.573, 5.681, 0.454], [-1.573, 5.109, 2.27], [-1.573, 3.217, 2.27], [1.573, 5.109, 2.27], [1.573, 3.217, 2.27], [0.0, 7.647, 3.178], [0.0, 5.681, 3.178], [0.0, 2.55, 3.178], [0.0, 0.584, 3.178], [0.0, 5.109, 4.994], [0.0, 3.217, 4.994], [0.0, 0.012, 4.994], [0.0, 8.314, 4.994], [-1.573, 2.547, 5.892], [1.573, 5.681, 5.914], [1.573, 2.551, 5.898], [-1.573, 5.685, 5.912], [-1.572, 3.216, 7.69], [1.573, 5.104, 7.746], [-1.573, 5.106, 7.741], [1.574, 3.213, 7.705], [-0.008, 2.548, 8.604], [0.01, 7.649, 8.608], [0.002, 0.591, 8.671], [-0.002, 5.691, 8.668], [-0.046, 3.249, 10.357], [0.053, 8.345, 10.364], [0.003, 10.203, 10.501], [-0.002, 5.107, 10.493], [-1.57, 5.445, 11.597], [1.57, 5.461, 11.579], [1.565, 2.698, 11.707], [-1.572, 2.738, 11.865], [3.066, 5.308, 13.883], [-0.083, 5.354, 13.805], [1.447, 2.817, 14.707], [-1.659, 2.797, 16.216], [-1.578, 6.176, 17.169], [1.461, 4.54, 17.208], [-0.312, 4.776, 20.17], [-0.209, 8.141, 19.822], [-0.408, 1.42, 19.872], [0.88, 2.902, 22.87], [0.928, 6.478, 22.965], [-2.455, 4.73, 22.864]]}}], "notes_on_the_results": {"notes": ["in its cell the two crystals have mixed, so the interface isn't abrupt: the barrier there is that of the mixed layer found, and not of the contact's own crystal and face, and the interface energy includes the heat of that reaction, as far as this thin cell and short search let it go", "the search could add or remove atoms at the chemical potentials given, as if from a reservoir, and the interface energy includes what that gained; had the two crystals been their only source, with pure elements left over or the alloy's proportions shifted, the same cells would give −1.58 J/m², or less if those elements reacted in turn"]}, "run_times": ["structure search with the learned potential PET-MAD (95 atoms): 492 s on 16 vCPUs (AMD EPYC).", "r²SCAN relaxation in our DFT code (95 atoms): 245 s on 16 vCPUs (Intel Xeon).", "r²SCAN single point in our DFT code (95 atoms): 566 s on 16 vCPUs (Intel Xeon)."]}